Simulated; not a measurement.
{"formula": "In8Ga2Bi", "space_group": "C2/m", "property": "relaxed structure and formation energy", "method": {"name": "r²SCAN", "program": "dft", "known_error": "On alloys and other crystals with few anions or none in our tests, it missed measured formation enthalpies by 0.05 eV per atom and volumes by 1.5% on average. Its competing phases and elements may have used any of our builds. Put on one zero, their energies agreed within 0.13 meV per atom in nine of ten, but about one magnetic run in fifty ended in another state."}, "notes": ["DFT took every step of the relaxation. No distortion of lower symmetry was looked for, except any that an order of spins or orbitals brings, so the crystal may be unstable against one.", "The hull is built from a list of measured and predicted phases of these elements, in the same method. Most of those were relaxed by a learned potential and then loosely by DFT, which in a few left the potential's cell as it was.", "Without spin–orbit coupling, which lowers free atoms of Tl, Pb, Bi and Po, the cohesive energy is too high.", "The states at the Fermi level are averaged over about 0.1 eV.", "A label such as In1 counts that element's sites, in the structure's order.", "The formation energy is relative to tetragonal In, α-Ga and rhombohedral Bi.", "Our list of phases has no other structure of this formula, so none was compared."], "structure": {"cell": {"a": 16.035, "b": 6.297, "c": 5.759, "beta": 102.18}, "sites": [["In", "4i", 0.2091, 0, 0.0505], ["In", "4i", 0.4011, 0, 0.9677], ["In", "8j", 0.0964, 0.251, 0.5449], ["Ga", "4i", 0.2524, 0, 0.5626], ["Bi", "2a", 0, 0, 0]], "relaxed_in": "r²SCAN", "before_relaxation": {"source": "a calculated one from the Alexandria database", "space_group": "C2/m", "cell": {"a": 16.592, "b": 6.355, "c": 5.671, "beta": 101.44}, "sites": [["In", "4i", 0.2075, 0, 0.0781], ["In", "4i", 0.4045, 0, 0.9798], ["In", "8j", 0.0971, 0.2487, 0.5347], ["Ga", "4i", 0.2545, 0, 0.5996], ["Bi", "2a", 0, 0, 0]]}}, "values": {"formation_energy_eV_per_atom": 0.062, "energy_above_hull_meV_per_atom": 91, "cohesive_energy_eV_per_atom": 2.41, "band_gap_eV": 0.0, "states_at_fermi_level_per_eV_per_atom": 0.45, "unenhanced_sommerfeld_coefficient_mJ_per_K2_per_mol_of_atoms": 1.07, "density_g_per_cm3": 7.4, "volume_Å3_per_atom": 25.84, "magnetic_order": "none", "formation_energy_with_spin_orbit_eV_per_atom": 0.059, "band_gap_with_spin_orbit_eV": 0.0, "states_at_fermi_level_with_spin_orbit_per_eV_per_atom": 0.46, "dimensions_of_bonding": 3, "is_polar": false, "nearest_neighbours_Å": {"In–Ga": 2.88, "In–Bi": 3.3}, "neighbours": {"In1": "2 Ga at 2.88 and 3.03 Å, 7 In at 3.21 to 3.60 Å and 1 Bi at 3.30 Å", "In2": "1 Ga at 2.96 Å, 8 In at 3.11 to 3.60 Å and 2 Bi at 3.51 Å", "In3": "2 Ga at 2.94 and 3.06 Å, 6 In at 3.02 to 3.47 Å and 2 Bi at 3.56 and 3.67 Å", "Ga": "7 In at 2.88 to 3.06 Å and 2 Ga at 3.23 Å", "Bi": "14 In at 3.30 to 3.67 Å"}, "lowest_mixture_of_other_formulas": [{"formula": "In", "space_group": "Cmce", "share_of_atoms": 0.636, "formation_energy_eV_per_atom": -0.019, "lies_below_the_elements_reference": true, "structure_is_by_analogy": true}, {"formula": "InBi", "space_group": "F-43m", "share_of_atoms": 0.182, "formation_energy_eV_per_atom": -0.087, "structure_is_from": "the Materials Project"}, {"formula": "Ga", "share_of_atoms": 0.182}], "energy_above_that_mixture_meV_per_atom": 91}, "notes_on_the_results": {"notes": ["The values with spin–orbit coupling rest on a further run, with no atom moved. All the others leave it out. The coupling's change in the states at the Fermi level is only rough, above all near a band's edge, since its tetrahedra aren't corrected for the bands' curvature.", "The InBi in the mixture lies 63 meV per atom below a measured form, which is in space group P4/nmm (COD 9008957).", "No moments survive from a start with parallel spins."]}, "run_times": {"relaxation_and_ground_state": ["The learned potential PET-MAD, first guess at the structure, which DFT may not use (11 atoms): 18 s on 4 vCPUs (AMD EPYC).", "r²SCAN single point, 4 runs (11 atoms): from 14 s (120 k-points, light settings) to 20 s (32 k-points, spin-polarised) on 4 vCPUs (AMD EPYC), summing to 68 s.", "r²SCAN single point, 4 runs (11 atoms): from 7 s (120 k-points, spin-polarised, light settings) to 11 s (336 k-points) on 16 vCPUs (AMD EPYC), summing to 36 s.", "r²SCAN relaxation, 7 runs (11 atoms): from 11 s (60 k-points, 6 steps) to 30 s (336 k-points, 7 steps) on 16 vCPUs (AMD EPYC), summing to 2.3 min.", "r²SCAN single point with band energies (11 atoms, 160 k-points, bands at 218 k-points): 17 s on 16 vCPUs (AMD EPYC).", "r²SCAN single point with density of states (11 atoms, 75 k-points, 600-point k-mesh for the density of states): 11 s on 16 vCPUs (AMD EPYC).", "r²SCAN+SOC single point with density of states (11 atoms, 75 k-points, 600-point k-mesh for the density of states): 47 s on 16 vCPUs (AMD EPYC).", "Together these used 72 vCPU-minutes."]}}